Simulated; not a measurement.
{"formula": "NaInO2", "space_group": "R-3m", "property": "electronic permittivity and Born charges", "method": {"name": "HSE06 perturbation theory, with the ions held, on the structure from r²SCAN", "program": "dft", "known_error": "In our tests of HSE06 on 19 crystals without moments, the electronic permittivity was typically 2% from the measured one, and at worst 35% too low."}, "notes": ["The indices and the reflectance, at normal incidence, hold well below the gap and above the vibrations, and the polarisability is by Clausius and Mossotti's relation. A single permittivity is a mean over directions, and the single index and the reflectance follow from the mean electronic permittivity. The principal indices are listed lowest first, and the birefringence is their spread.", "Tensors have x along a and y in the plane of a and b, and a Born tensor is that of the atom at its site's listed position, with a row for each direction of the field.", "The structure's stability wasn't tested in HSE06.", "The remaining notes are on the crystal's structure and ground state.", "The gap in r²SCAN is typically 20 to 30% too narrow, by our tests."], "caution": "The crystal's structure or ground state is in some doubt; see the notes after the results.", "structure": {"cell": {"a": 3.241, "c": 16.317}, "sites": [["Na", "3a", 0, 0, 0], ["In", "3b", 0, 0, 0.5], ["O", "6c", 0, 0, 0.2381]], "relaxed_in": "r²SCAN", "starting_structure": "a calculated one from the Materials Project"}, "values": {"electronic_permittivity": 3.43, "refractive_index": 1.85, "principal_refractive_indices": [1.712, 1.918, 1.918], "birefringence": 0.206, "reflectance_below_the_gap": 0.089, "electronic_polarisability_Å3_per_formula_unit": 5.28, "electronic_permittivity_tensor": [[3.68, 0, 0], [0, 3.68, 0], [0, 0, 2.93]], "born_charges_e": [{"site": "Na", "mean": 1.13, "tensor": [[1.0, 0, 0], [0, 1.0, 0], [0, 0, 1.38]]}, {"site": "In", "mean": 2.97, "tensor": [[3.49, 0, 0], [0, 3.49, 0], [0, 0, 1.94]]}, {"site": "O", "mean": -2.05, "tensor": [[-2.24, 0, 0], [0, -2.24, 0], [0, 0, -1.66]]}]}, "ground_state": {"method": "r²SCAN", "program": "dft", "energy_above_hull_meV_per_atom": 0, "magnetic_order": "none"}, "notes_on_the_results": {"notes": ["The remaining notes are on the crystal's structure and ground state.", "Learned potentials relaxed some other structures of this formula and put them higher, and DFT didn't calculate them, so one may still be lower."]}, "run_times": {"this_property": ["HSE06 single point (4 atoms, 108 k-points): 5 s on 16 vCPUs (AMD EPYC).", "HSE06 DFPT permittivity and Born charges with their ground state (4 atoms, 108 k-points, 144-point k-mesh for the field's response in a reduced basis, 1,536-point k-mesh for the sum of the electric susceptibility, 48-point k-mesh for the exact exchange in that response): 3.9 min on 16 vCPUs (AMD EPYC).", "Together these used 63 vCPU-minutes."]}}